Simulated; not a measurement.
{"material": "Ni₂B on c-BN(110)", "family": "contacts to nitride semiconductors", "design": {"semiconductor": "c-BN", "face": "(110)", "contact": "Ni2B"}, "name": "Ni₂B on c-BN(110)", "semiconductor": "c-BN", "semiconductor_face": "(110)", "contact": "Ni2B", "contact_structure": "relaxed from COD 1511265", "contact_space_group": "I4/mcm", "spin": "none, so any magnetic order is left out", "terminating_element": null, "segregated_element": null, "method": "Periodic cells of alternating semiconductor and contact, each with two interfaces and its own orientation of the contact, which takes the strain. The learned potential PET-MAD chose each cell's endings and arrangement. Our DFT code then relaxed all but the semiconductor's middle in r²SCAN (PAW, 480 eV). A barrier joins r²SCAN's Fermi level to the bulk's HSE06 band edges through the electrostatic potential in that middle, with spin–orbit coupling in the valence edge. It and the interface energy are means of the cell's two interfaces. The interface energy is against the bulk semiconductor and the strained contact, whose strain energy is the learned potential's, at the chemical potentials given, which are in the middle of any range that is left free, and against the pure element for any added atoms. That with no reservoir has each cell at the potentials that favour it least, of those that the two crystals allow. A relaxation has settled once its forces are under 0.12 eV/Å and the next step promises under 0.03 eV, or once they are under 0.35 eV/Å and two steps have gained under 0.03 eV.", "check_against_measurements": {"summary": "This method failed its comparison with measurements on such contacts. Against published electron barriers of 13 contacts on GaN and AlN, it was 1.16 eV off (root mean square), though studies of n-type and p-type layers differ by more than that among themselves. Within one study, the difference between two contacts was 1.00 eV off, which is worse than the 0.42 eV of predicting none. AlGaN₂, BN, most compounds and interface energies are unchecked. That comparison came before the search was made to favour stoichiometric faces, and a rerun of most of its cases was still worse than predicting none. The calculated gaps of GaN and AlN are 3.15 and 5.61 eV, against a measured 3.43 (Liu et al., MRS Proceedings) and 6.02 (Physical Review B 82, 075208, 2010). So these values are this method's, and aren't known to be a real contact's.", "properties": {}}, "notes": ["every interface is clean and at 0 K; the search lets the outer 3 to 4 Å of each crystal mix, which for a reactive metal can take up most or all of the contact, as that may be only 11 Å thick", "the search is short and can miss the lowest arrangement, and the barriers have no image lowering or band bending", "the k-mesh is shifted to leave out the zone's centre, so states at a band's very edge aren't sampled; a negative barrier means that the Fermi level lies in the band, and its size is rough", "VASP supplied the band edges' small steps from the k-mesh to the true extrema, and the spin–orbit shift", "in choosing the cells, any more or less N than a stoichiometric face has was priced at whichever end of the semiconductor's range of chemical potentials favours it least"], "electron_barrier_eV": 2.71, "hole_barrier_eV": 3.07, "hse06_band_gap_eV": 5.78, "interface_energy_J_per_m2": 4.01, "interface_energy_with_no_reservoir_J_per_m2": 4.18, "values_are": "means over the cells", "cells_without_a_result": 0, "barrier_standard_error_eV": 0.16, "barrier_standard_error_is": "from the 0.27 eV by which such a contact's cells usually scatter", "chemical_potentials_against_the_elements_eV": {"B": -0.43, "N": -2.21, "Ni": -0.22}, "cells": [{"contact_face": "(110)", "contact_strains_percent": [6.9, -1.9], "area_angstrom2": 46.2, "formula": "B104N80Ni54", "electron_barrier_eV": 2.59, "hole_barrier_eV": 3.19, "interface_energy_J_per_m2": 3.98, "k_mesh": [6, 4, 1], "largest_force_eV_per_angstrom": 0.232, "relaxation_settled": true, "thickest_mixed_layer_angstrom": 0.0, "contact_atoms": 78, "contact_atoms_over_3.6_angstrom_from_the_semiconductors": 54, "structure_from_the_learned_potential": {"lattice_angstrom": [[2.555, 3.613, 0.0], [-7.665, 7.227, 0.0], [-1.304, 1.81, 36.309]], "species": ["Ni", "Ni", "Ni", "B", "B", "B", "B", "B", "B", "Ni", "Ni", "Ni", "Ni", "Ni", "Ni", "Ni", "Ni", "Ni", "N", "N", "N", "N", "B", "N", "B", "B", "B", "B", "N", "N", "N", "B", "B", "N", "B", "N", "B", "B", "N", "N", "N", "B", "N", "N", "B", "B", "B", "B", "N", "N", "B", "B", "B", "B", "B", "N", "N", "N", "B", "N", "N", "B", "B", "N", "N", "B", "N", "B", "N", "N", "N", "N", "N", "B", "B", "B", "B", "B", "N", "N", "N", "N", "N", "B", "B", "B", "B", "B", "N", "N", "N", "N", "N", "B", "B", "B", "B", "B", "N", "N", "N", "N", "N", "B", "B", "B", "B", "B", "N", "N", "N", "N", "N", "B", "B", "B", "B", "B", "N", "N", "N", "N", "N", "B", "B", "B", "B", "B", "N", "B", "N", "N", "B", "B", "N", "B", "N", "B", "N", "B", "N", "N", "B", "B", "N", "N", "B", "B", "B", "B", "B", "B", "B", "N", "N", "N", "N", "N", "B", "B", "B", "B", "N", "B", "N", "N", "N", "N", "B", "B", "B", "B", "N", "B", "N", "N", "N", "N", "Ni", "Ni", "Ni", "Ni", "Ni", "Ni", "Ni", "Ni", "Ni", "B", "B", "B", "B", "B", "B", "Ni", "Ni", "Ni", "Ni", "Ni", "Ni", "Ni", "Ni", "Ni", "Ni", "Ni", "Ni", "B", "B", "B", "B", "B", "B", "Ni", "Ni", "Ni", "Ni", "Ni", "Ni", "Ni", "Ni", "Ni", "Ni", "Ni", "Ni", "B", "B", "B", "B", "B", "B", "Ni", "Ni", "Ni", "Ni", "Ni", "Ni", "Ni", "Ni", "Ni"], "cartesian_positions_angstrom": [[-5.106, 10.066, -13.608], [-1.665, 2.84, -13.543], [-3.449, 6.39, -13.529], [0.558, 2.954, -13.034], [-5.587, 6.398, -13.023], [-1.26, 6.461, -12.997], [-4.305, 8.163, -12.984], [-0.88, 1.025, -12.972], [-2.591, 4.592, -12.938], [-6.399, 8.268, -12.453], [-0.426, 4.665, -12.428], [-4.739, 4.585, -12.413], [-4.212, 9.362, -11.442], [-0.56, 2.362, -11.408], [-4.583, 6.909, -11.364], [-2.717, 3.365, -11.353], [1.587, 3.575, -11.332], [-2.383, 5.822, -11.326], [-5.128, 9.882, -9.593], [-5.082, 6.278, -9.551], [-0.004, 2.618, -9.538], [-2.566, 2.646, -9.54], [-1.295, 1.859, -9.479], [-2.552, 6.27, -9.485], [-3.819, 9.128, -9.46], [-1.289, 5.517, -9.436], [-3.813, 5.535, -9.403], [1.277, 1.929, -9.378], [-6.38, 8.091, -8.336], [-1.281, 4.473, -8.326], [1.268, 4.465, -8.326], [0.001, -0.007, -8.314], [-0.014, 3.6, -8.31], [-3.834, 4.486, -8.319], [-2.558, 3.593, -8.306], [-3.825, 8.115, -8.318], [-5.092, 7.219, -8.305], [-2.552, 7.234, -8.298], [-5.114, 9.933, -7.031], [-0.008, 2.69, -7.028], [-2.556, 2.694, -7.021], [-1.284, 1.792, -7.012], [-5.106, 6.317, -7.023], [-2.553, 6.315, -7.021], [-1.276, 5.412, -7.006], [-3.834, 9.036, -7.007], [1.276, 1.811, -6.998], [-3.828, 5.417, -7.0], [1.28, 4.504, -5.749], [-6.388, 8.13, -5.752], [-0.0, 3.6, -5.742], [0.007, -0.002, -5.746], [-5.107, 7.23, -5.749], [-2.553, 3.601, -5.74], [-2.552, 7.22, -5.742], [-1.277, 4.505, -5.751], [-3.828, 4.508, -5.748], [-3.83, 8.127, -5.749], [-1.276, 1.804, -4.465], [-5.11, 9.932, -4.481], [-5.107, 6.326, -4.48], [-1.273, 5.413, -4.466], [1.285, 1.799, -4.461], [0.008, 2.696, -4.472], [-2.546, 6.319, -4.471], [-3.827, 5.42, -4.469], [-2.554, 2.702, -4.47], [-3.827, 9.032, -4.468], [-3.832, 8.13, -3.194], [-1.278, 4.517, -3.194], [-3.832, 4.517, -3.194], [-6.387, 8.13, -3.194], [1.278, 4.517, -3.194], [-5.11, 7.227, -3.194], [-2.555, 3.613, -3.194], [-2.555, 7.227, -3.194], [-7.665, 7.227, -3.194], [0.0, 3.613, -3.194], [-5.11, 6.323, -1.916], [-2.555, 2.71, -1.916], [-2.555, 6.323, -1.916], [-5.11, 9.936, -1.916], [0.0, 2.71, -1.916], [-3.832, 9.033, -1.916], [-1.278, 5.42, -1.916], [-3.832, 5.42, -1.916], [-6.387, 9.033, -1.916], [-1.278, 1.807, -1.916], [-3.832, 8.13, -0.639], [-1.278, 4.517, -0.639], [-3.832, 4.517, -0.639], [-6.387, 8.13, -0.639], [1.278, 4.517, -0.639], [-5.11, 7.227, -0.639], [-2.555, 3.613, -0.639], [-2.555, 7.227, -0.639], [-7.665, 7.227, -0.639], [0.0, 3.613, -0.639], [-5.11, 6.323, 0.639], [-2.555, 2.71, 0.639], [-2.555, 6.323, 0.639], [-5.11, 9.936, 0.639], [0.0, 2.71, 0.639], [-3.832, 9.033, 0.639], [-1.278, 5.42, 0.639], [-3.832, 5.42, 0.639], [-6.387, 9.033, 0.639], [-1.278, 1.807, 0.639], [-3.832, 8.13, 1.916], [-1.278, 4.517, 1.916], [-3.832, 4.517, 1.916], [-6.387, 8.13, 1.916], [1.278, 4.517, 1.916], [-5.11, 7.227, 1.916], [-2.555, 3.613, 1.916], [-2.555, 7.227, 1.916], [-7.665, 7.227, 1.916], [0.0, 3.613, 1.916], [-5.11, 6.323, 3.194], [-2.555, 2.71, 3.194], [-2.555, 6.323, 3.194], [-5.11, 9.936, 3.194], [0.0, 2.71, 3.194], [-3.832, 9.033, 3.194], [-1.278, 5.42, 3.194], [-3.832, 5.42, 3.194], [-6.387, 9.033, 3.194], [-1.278, 1.807, 3.194], [-6.386, 8.125, 4.476], [0.004, -0.003, 4.461], [1.279, 4.507, 4.47], [-3.831, 4.509, 4.472], [-2.551, 7.223, 4.466], [0.003, 3.607, 4.468], [-1.273, 4.509, 4.473], [-2.553, 3.612, 4.466], [-3.83, 8.122, 4.469], [-5.107, 7.222, 4.465], [-5.117, 9.936, 5.74], [-3.832, 5.417, 5.738], [-5.108, 6.322, 5.75], [-2.557, 6.321, 5.751], [1.278, 1.805, 5.744], [-1.28, 1.803, 5.736], [-2.56, 2.7, 5.746], [-0.002, 2.707, 5.76], [-1.284, 5.414, 5.742], [-3.833, 9.034, 5.737], [0.0, 3.625, 7.0], [-5.115, 7.229, 6.998], [0.002, 0.002, 6.995], [-2.566, 3.61, 7.002], [-2.56, 7.223, 7.007], [-3.841, 8.124, 7.015], [-3.843, 4.507, 7.018], [-6.389, 8.129, 7.021], [-1.285, 4.504, 7.029], [1.281, 4.521, 7.035], [-3.837, 9.046, 8.294], [-6.378, 9.034, 8.302], [-3.838, 5.415, 8.298], [-1.283, 1.814, 8.317], [-5.12, 6.295, 8.307], [-1.289, 5.418, 8.311], [-5.11, 9.926, 8.304], [-2.567, 2.677, 8.321], [0.002, 2.68, 8.335], [-2.556, 6.287, 8.33], [-0.006, 3.746, 9.375], [-5.102, 7.349, 9.396], [-2.571, 7.341, 9.434], [0.012, 0.099, 9.452], [-3.839, 8.088, 9.48], [-2.573, 3.684, 9.477], [-6.368, 8.102, 9.55], [-3.845, 4.472, 9.534], [-1.281, 4.444, 9.544], [1.256, 4.471, 9.587], [-3.681, 7.634, 11.317], [0.271, 5.386, 11.331], [-4.019, 5.183, 11.348], [-5.88, 8.725, 11.363], [-1.866, 4.171, 11.409], [2.146, 3.956, 11.428], [-6.04, 6.399, 12.404], [-1.724, 6.479, 12.427], [-0.033, 2.853, 12.448], [-3.895, 6.406, 12.932], [-2.179, 2.84, 12.968], [-5.599, 9.986, 12.975], [-2.559, 8.278, 12.99], [-6.895, 8.204, 13.013], [-0.748, 4.763, 13.032], [-4.752, 8.205, 13.522], [-2.968, 4.655, 13.543], [1.255, 4.654, 13.6], [-1.055, 3.48, 14.703], [-7.058, 7.004, 14.719], [-2.793, 7.053, 14.697], [-0.666, 5.899, 14.75], [0.994, 2.201, 14.72], [-4.943, 5.845, 14.712], [1.248, 4.644, 15.939], [-4.721, 8.246, 15.905], [-3.012, 4.655, 15.913], [-0.894, 4.639, 16.413], [-6.853, 8.235, 16.411], [-2.598, 8.243, 16.4], [-2.125, 2.87, 16.46], [-5.576, 10.046, 16.456], [-3.855, 6.457, 16.454], [-1.731, 6.457, 16.959], [-0.025, 2.835, 16.962], [-5.992, 6.438, 16.958], [0.195, 5.264, 18.151], [-5.774, 8.838, 18.152], [-4.072, 5.245, 18.151], [-1.959, 4.064, 18.152], [-0.263, 0.412, 18.151], [-3.666, 7.656, 18.152], [-0.024, 2.832, 19.342], [-5.99, 6.435, 19.345], [-1.73, 6.455, 19.345], [-2.125, 2.872, 19.844], [-5.571, 10.051, 19.845], [-3.855, 6.457, 19.849], [-0.896, 4.636, 19.89], [-6.858, 8.228, 19.891], [-2.598, 8.24, 19.904], [-3.014, 4.654, 20.392], [1.244, 4.644, 20.364], [-4.723, 8.246, 20.397], [-1.056, 3.479, 21.601], [-7.059, 7.001, 21.585], [-2.793, 7.049, 21.605], [-0.667, 5.898, 21.556], [0.992, 2.199, 21.579], [-4.944, 5.841, 21.593]]}, "structure_relaxed_in_r2scan": {"lattice_angstrom": [[2.555, 3.613, 0.0], [-7.665, 7.227, 0.0], [-1.288, 1.771, 36.257]], "species": ["Ni", "Ni", "Ni", "B", "B", "B", "B", "B", "B", "Ni", "Ni", "Ni", "Ni", "Ni", "Ni", "Ni", "Ni", "Ni", "N", "N", "N", "N", "B", "N", "B", "B", "B", "B", "N", "N", "N", "B", "B", "N", "B", "N", "B", "B", "N", "N", "N", "B", "N", "N", "B", "B", "B", "B", "N", "N", "B", "B", "B", "B", "B", "N", "N", "N", "B", "N", "N", "B", "B", "N", "N", "B", "N", "B", "N", "N", "N", "N", "N", "B", "B", "B", "B", "B", "N", "N", "N", "N", "N", "B", "B", "B", "B", "B", "N", "N", "N", "N", "N", "B", "B", "B", "B", "B", "N", "N", "N", "N", "N", "B", "B", "B", "B", "B", "N", "N", "N", "N", "N", "B", "B", "B", "B", "B", "N", "N", "N", "N", "N", "B", "B", "B", "B", "B", "N", "B", "N", "N", "B", "B", "N", "B", "N", "B", "N", "B", "N", "N", "B", "B", "N", "N", "B", "B", "B", "B", "B", "B", "B", "N", "N", "N", "N", "N", "B", "B", "B", "B", "N", "B", "N", "N", "N", "N", "B", "B", "B", "B", "N", "B", "N", "N", "N", "N", "Ni", "Ni", "Ni", "Ni", "Ni", "Ni", "Ni", "Ni", "Ni", "B", "B", "B", "B", "B", "B", "Ni", "Ni", "Ni", "Ni", "Ni", "Ni", "Ni", "Ni", "Ni", "Ni", "Ni", "Ni", "B", "B", "B", "B", "B", "B", "Ni", "Ni", "Ni", "Ni", "Ni", "Ni", "Ni", "Ni", "Ni", "Ni", "Ni", "Ni", "B", "B", "B", "B", "B", "B", "Ni", "Ni", "Ni", "Ni", "Ni", "Ni", "Ni", "Ni", "Ni"], "cartesian_positions_angstrom": [[-5.133, 10.142, -13.576], [-1.689, 2.905, -13.522], [-3.462, 6.477, -13.503], [0.535, 3.023, -13.027], [-5.584, 6.504, -13.023], [-1.278, 6.551, -12.999], [-4.322, 8.252, -12.978], [-0.914, 1.077, -12.962], [-2.632, 4.65, -12.943], [-6.418, 8.339, -12.416], [-0.454, 4.734, -12.4], [-4.762, 4.676, -12.372], [-4.202, 9.472, -11.44], [-0.597, 2.413, -11.417], [-4.568, 7.02, -11.342], [-2.765, 3.441, -11.339], [1.547, 3.625, -11.305], [-2.393, 5.877, -11.343], [-5.13, 9.904, -9.559], [-5.081, 6.296, -9.535], [0.01, 2.635, -9.535], [-2.558, 2.665, -9.529], [-1.287, 1.859, -9.499], [-2.549, 6.284, -9.478], [-3.815, 9.123, -9.488], [-1.283, 5.528, -9.455], [-3.809, 5.536, -9.423], [1.28, 1.933, -9.378], [-6.383, 8.1, -8.324], [-1.271, 4.488, -8.329], [1.271, 4.489, -8.316], [-0.007, 0.003, -8.317], [-0.005, 3.613, -8.328], [-3.823, 4.5, -8.313], [-2.547, 3.605, -8.321], [-3.825, 8.127, -8.316], [-5.09, 7.23, -8.317], [-2.547, 7.254, -8.314], [-5.107, 9.929, -7.019], [0.001, 2.702, -7.024], [-2.554, 2.7, -7.018], [-1.278, 1.802, -7.023], [-5.104, 6.322, -7.016], [-2.548, 6.328, -7.018], [-1.277, 5.416, -7.021], [-3.826, 9.034, -7.02], [1.277, 1.808, -7.006], [-3.821, 5.428, -7.014], [1.28, 4.513, -5.749], [-6.38, 8.124, -5.748], [0.002, 3.609, -5.749], [0.002, -0.002, -5.747], [-5.102, 7.219, -5.742], [-2.554, 3.607, -5.747], [-2.546, 7.225, -5.745], [-1.276, 4.508, -5.752], [-3.826, 4.518, -5.749], [-3.828, 8.125, -5.748], [-1.278, 1.804, -4.469], [-5.107, 9.933, -4.471], [-5.106, 6.318, -4.464], [-1.275, 5.414, -4.472], [1.278, 1.805, -4.469], [0.0, 2.707, -4.47], [-2.549, 6.322, -4.468], [-3.826, 5.418, -4.469], [-2.555, 2.706, -4.468], [-3.829, 9.029, -4.472], [-3.832, 8.13, -3.194], [-1.278, 4.517, -3.194], [-3.832, 4.517, -3.194], [-6.387, 8.13, -3.194], [1.278, 4.517, -3.194], [-5.11, 7.227, -3.194], [-2.555, 3.613, -3.194], [-2.555, 7.227, -3.194], [-7.665, 7.227, -3.194], [0.0, 3.613, -3.194], [-5.11, 6.323, -1.916], [-2.555, 2.71, -1.916], [-2.555, 6.323, -1.916], [-5.11, 9.936, -1.916], [0.0, 2.71, -1.916], [-3.832, 9.033, -1.916], [-1.278, 5.42, -1.916], [-3.832, 5.42, -1.916], [-6.387, 9.033, -1.916], [-1.278, 1.807, -1.916], [-3.832, 8.13, -0.639], [-1.278, 4.517, -0.639], [-3.832, 4.517, -0.639], [-6.387, 8.13, -0.639], [1.278, 4.517, -0.639], [-5.11, 7.227, -0.639], [-2.555, 3.613, -0.639], [-2.555, 7.227, -0.639], [-7.665, 7.227, -0.639], [0.0, 3.613, -0.639], [-5.11, 6.323, 0.639], [-2.555, 2.71, 0.639], [-2.555, 6.323, 0.639], [-5.11, 9.936, 0.639], [0.0, 2.71, 0.639], [-3.832, 9.033, 0.639], [-1.278, 5.42, 0.639], [-3.832, 5.42, 0.639], [-6.387, 9.033, 0.639], [-1.278, 1.807, 0.639], [-3.832, 8.13, 1.916], [-1.278, 4.517, 1.916], [-3.832, 4.517, 1.916], [-6.387, 8.13, 1.916], [1.278, 4.517, 1.916], [-5.11, 7.227, 1.916], [-2.555, 3.613, 1.916], [-2.555, 7.227, 1.916], [-7.665, 7.227, 1.916], [0.0, 3.613, 1.916], [-5.11, 6.323, 3.194], [-2.555, 2.71, 3.194], [-2.555, 6.323, 3.194], [-5.11, 9.936, 3.194], [0.0, 2.71, 3.194], [-3.832, 9.033, 3.194], [-1.278, 5.42, 3.194], [-3.832, 5.42, 3.194], [-6.387, 9.033, 3.194], [-1.278, 1.807, 3.194], [-6.387, 8.128, 4.47], [0.001, -0.001, 4.468], [1.278, 4.515, 4.472], [-3.831, 4.514, 4.471], [-2.553, 7.224, 4.469], [-0.0, 3.612, 4.467], [-1.278, 4.514, 4.472], [-2.556, 3.611, 4.467], [-3.828, 8.13, 4.472], [-5.106, 7.227, 4.466], [-5.107, 9.935, 5.745], [-3.831, 5.416, 5.748], [-5.102, 6.328, 5.748], [-2.555, 6.32, 5.75], [1.28, 1.807, 5.746], [-1.282, 1.806, 5.747], [-2.556, 2.711, 5.751], [-0.002, 2.708, 5.749], [-1.278, 5.418, 5.748], [-3.824, 9.037, 5.747], [-0.002, 3.622, 7.005], [-5.104, 7.238, 7.013], [0.006, 0.005, 7.016], [-2.558, 3.616, 7.022], [-2.558, 7.227, 7.021], [-3.83, 8.136, 7.017], [-3.836, 4.511, 7.02], [-6.384, 8.136, 7.019], [-1.279, 4.516, 7.028], [1.28, 4.515, 7.025], [-3.828, 9.06, 8.314], [-6.371, 9.042, 8.319], [-3.831, 5.417, 8.32], [-1.282, 1.814, 8.322], [-5.106, 6.309, 8.313], [-1.283, 5.427, 8.332], [-5.105, 9.937, 8.314], [-2.558, 2.686, 8.314], [0.004, 2.687, 8.324], [-2.554, 6.296, 8.329], [-0.001, 3.743, 9.38], [-5.09, 7.342, 9.425], [-2.564, 7.336, 9.455], [0.017, 0.09, 9.488], [-3.83, 8.091, 9.481], [-2.569, 3.669, 9.497], [-6.361, 8.104, 9.534], [-3.84, 4.476, 9.527], [-1.272, 4.445, 9.537], [1.256, 4.483, 9.561], [-3.679, 7.664, 11.344], [0.255, 5.405, 11.311], [-4.051, 5.227, 11.345], [-5.857, 8.802, 11.35], [-1.888, 4.192, 11.42], [2.172, 4.028, 11.441], [-6.05, 6.458, 12.376], [-1.742, 6.516, 12.404], [-0.042, 2.894, 12.421], [-3.919, 6.435, 12.946], [-2.203, 2.859, 12.967], [-5.607, 10.038, 12.982], [-2.567, 8.332, 13.003], [-6.877, 8.28, 13.027], [-0.755, 4.802, 13.032], [-4.751, 8.259, 13.507], [-2.978, 4.687, 13.527], [1.243, 4.697, 13.581], [-1.077, 3.498, 14.693], [-7.057, 7.059, 14.696], [-2.804, 7.084, 14.678], [-0.696, 5.927, 14.731], [0.992, 2.263, 14.718], [-4.965, 5.887, 14.704], [1.236, 4.682, 15.911], [-4.73, 8.285, 15.883], [-3.024, 4.692, 15.89], [-0.898, 4.679, 16.404], [-6.861, 8.276, 16.403], [-2.607, 8.28, 16.391], [-2.152, 2.895, 16.443], [-5.572, 10.093, 16.441], [-3.865, 6.494, 16.438], [-1.744, 6.494, 16.944], [-0.04, 2.873, 16.946], [-6.003, 6.477, 16.942], [0.19, 5.287, 18.131], [-5.777, 8.876, 18.132], [-4.077, 5.276, 18.131], [-1.976, 4.098, 18.131], [-0.276, 0.457, 18.13], [-3.682, 7.694, 18.131], [-0.039, 2.87, 19.316], [-6.002, 6.474, 19.32], [-1.743, 6.491, 19.317], [-2.15, 2.894, 19.819], [-5.569, 10.093, 19.821], [-3.863, 6.493, 19.824], [-0.899, 4.674, 19.859], [-6.863, 8.27, 19.859], [-2.608, 8.275, 19.871], [-3.025, 4.688, 20.372], [1.236, 4.678, 20.351], [-4.73, 8.282, 20.378], [-1.076, 3.492, 21.57], [-7.056, 7.052, 21.567], [-2.803, 7.077, 21.584], [-0.696, 5.921, 21.531], [0.992, 2.257, 21.543], [-4.965, 5.88, 21.557]]}}, {"contact_face": "(211)", "contact_strains_percent": [5.7, 0.1], "area_angstrom2": 55.4, "formula": "B116N90Ni56", "electron_barrier_eV": 2.86, "hole_barrier_eV": 2.92, "interface_energy_J_per_m2": 4.11, "k_mesh": [4, 4, 1], "largest_force_eV_per_angstrom": 0.178, "relaxation_settled": true, "thickest_mixed_layer_angstrom": 0.0, "contact_atoms": 82, "contact_atoms_over_3.6_angstrom_from_the_semiconductors": 53, "structure_from_the_learned_potential": {"lattice_angstrom": [[0.0, 7.227, 0.0], [-7.665, -3.613, 0.0], [-3.516, -4.906, 33.02]], "species": ["B", "B", "Ni", "Ni", "Ni", "Ni", "Ni", "Ni", "Ni", "Ni", "B", "B", "B", "B", "Ni", "Ni", "Ni", "Ni", "Ni", "Ni", "Ni", "Ni", "B", "N", "N", "B", "N", "N", "B", "N", "N", "B", "B", "B", "B", "N", "N", "B", "N", "B", "B", "B", "N", "N", "N", "B", "B", "N", "N", "N", "N", "N", "B", "B", "B", "N", "B", "B", "B", "B", "B", "B", "B", "B", "N", "N", "B", "N", "N", "N", "N", "N", "N", "B", "N", "N", "B", "B", "N", "N", "B", "B", "B", "N", "N", "N", "N", "N", "N", "B", "B", "B", "B", "B", "B", "N", "N", "N", "N", "N", "N", "B", "B", "B", "B", "B", "B", "N", "N", "N", "N", "N", "N", "B", "B", "B", "B", "B", "B", "N", "N", "N", "N", "N", "N", "B", "B", "B", "B", "B", "B", "N", "N", "N", "N", "N", "N", "B", "B", "B", "B", "B", "B", "N", "N", "N", "N", "N", "N", "B", "B", "B", "B", "B", "B", "B", "N", "N", "B", "B", "B", "N", "B", "B", "N", "N", "N", "B", "B", "B", "N", "B", "N", "N", "N", "N", "B", "N", "B", "B", "N", "B", "N", "B", "B", "N", "N", "B", "N", "B", "N", "B", "B", "B", "B", "N", "B", "B", "N", "N", "N", "N", "N", "B", "Ni", "Ni", "Ni", "Ni", "Ni", "Ni", "Ni", "Ni", "B", "B", "B", "B", "Ni", "Ni", "Ni", "Ni", "Ni", "Ni", "Ni", "Ni", "B", "B", "B", "B", "Ni", "Ni", "Ni", "Ni", "Ni", "Ni", "Ni", "Ni", "B", "B", "B", "B", "Ni", "Ni", "Ni", "Ni", "Ni", "Ni", "Ni", "Ni", "B", "B", "B", "B", "Ni", "Ni", "Ni", "Ni", "Ni", "Ni", "Ni", "Ni", "B", "B"], "cartesian_positions_angstrom": [[-0.961, 4.954, -13.831], [-4.827, 3.222, -13.7], [-5.393, -0.395, -13.66], [-1.649, 1.418, -13.652], [-2.601, -1.003, -13.415], [-6.612, 2.074, -13.311], [-2.747, 3.811, -13.311], [-6.545, -2.738, -13.241], [-3.959, 1.445, -12.962], [-0.062, 3.163, -12.951], [-4.483, 4.943, -12.856], [-0.71, -0.351, -12.862], [-4.094, -0.335, -12.103], [-0.511, 1.438, -11.997], [-0.86, 5.05, -11.707], [-4.843, 3.304, -11.592], [-5.989, 0.898, -11.4], [-1.983, 2.704, -11.366], [-5.68, -1.468, -11.35], [-2.161, 0.215, -11.345], [-3.207, 5.196, -11.305], [-7.278, 3.533, -11.187], [-7.61, -0.178, -10.885], [-5.077, 2.659, -9.593], [-2.549, -0.942, -9.591], [-6.372, 1.86, -9.515], [0.001, 2.695, -9.517], [-2.551, 2.657, -9.515], [-1.257, 5.505, -9.501], [-7.641, 2.68, -9.516], [-5.136, -0.97, -9.508], [-1.297, 1.883, -9.448], [-3.847, -1.712, -9.432], [-6.383, -1.744, -9.414], [-3.823, 1.957, -9.365], [-3.834, 0.871, -8.332], [-1.274, 4.504, -8.311], [-2.557, -0.006, -8.317], [-1.277, 0.866, -8.313], [-5.104, 3.609, -8.304], [-5.127, 0.006, -8.304], [-2.546, 3.63, -8.295], [-6.393, 0.88, -8.294], [-3.832, 4.493, -8.301], [-6.393, -2.751, -8.295], [-7.664, 3.593, -8.282], [-0.006, 3.625, -8.26], [-2.562, -0.908, -7.032], [-5.108, 2.692, -7.034], [-5.11, -0.912, -7.014], [-2.554, 2.703, -7.016], [-0.001, 2.699, -7.01], [-1.281, 5.423, -7.0], [-6.39, 1.803, -6.999], [-3.834, -1.818, -6.994], [-0.003, 6.311, -7.009], [-1.276, 1.8, -6.998], [-3.83, 1.802, -6.996], [-6.387, -1.812, -6.994], [-2.551, 0.0, -5.741], [-5.105, 3.612, -5.741], [-5.109, 0.0, -5.733], [-0.004, 3.615, -5.726], [-7.662, -3.616, -5.734], [-6.384, 0.898, -5.746], [-1.286, 4.517, -5.746], [-2.558, 3.617, -5.732], [-3.832, 0.895, -5.752], [-3.832, 4.514, -5.746], [-1.275, 0.9, -5.747], [-6.385, -2.71, -5.751], [-7.668, -0.905, -4.464], [-2.555, -0.897, -4.472], [-6.39, 1.81, -4.46], [-2.558, 2.715, -4.47], [-5.106, -0.9, -4.472], [-3.829, -1.806, -4.467], [-1.274, 5.43, -4.463], [-5.111, 2.712, -4.47], [0.001, 6.333, -4.469], [-1.281, 1.81, -4.46], [-3.833, 1.809, -4.466], [-6.384, -1.806, -4.46], [-1.278, 4.517, -3.194], [-1.278, 0.903, -3.194], [-6.387, 0.903, -3.194], [-6.387, -2.71, -3.194], [-3.832, 0.903, -3.194], [-3.832, 4.517, -3.194], [0.0, 0.0, -3.194], [0.0, 3.613, -3.194], [-5.11, 3.613, -3.194], [-5.11, 0.0, -3.194], [-2.555, 3.613, -3.194], [-2.555, 0.0, -3.194], [0.0, 6.323, -1.916], [0.0, 2.71, -1.916], [-5.11, 2.71, -1.916], [-5.11, -0.903, -1.916], [-2.555, 2.71, -1.916], [-2.555, -0.903, -1.916], [-6.387, -1.807, -1.916], [-6.387, 1.807, -1.916], [-3.832, -1.807, -1.916], [-3.832, 1.807, -1.916], [-1.278, 5.42, -1.916], [-1.278, 1.807, -1.916], [-6.387, -2.71, -0.639], [-6.387, 0.903, -0.639], [-3.832, 4.517, -0.639], [-3.832, 0.903, -0.639], [-1.278, 4.517, -0.639], [-1.278, 0.903, -0.639], [-5.11, 0.0, -0.639], [-5.11, 3.613, -0.639], [-2.555, 0.0, -0.639], [-2.555, 3.613, -0.639], [0.0, 0.0, -0.639], [0.0, 3.613, -0.639], [-5.11, -0.903, 0.639], [-5.11, 2.71, 0.639], [-2.555, -0.903, 0.639], [-2.555, 2.71, 0.639], [-7.665, 2.71, 0.639], [-7.665, -0.903, 0.639], [-3.832, 1.807, 0.639], [-3.832, 5.42, 0.639], [-1.278, 1.807, 0.639], [-1.278, 5.42, 0.639], [-6.387, -1.807, 0.639], [-6.387, 1.807, 0.639], [-3.832, 0.903, 1.916], [-3.832, 4.517, 1.916], [-1.278, 0.903, 1.916], [-1.278, 4.517, 1.916], [-6.387, -2.71, 1.916], [-6.387, 0.903, 1.916], [-2.555, 3.613, 1.916], [-2.555, 0.0, 1.916], [0.0, 3.613, 1.916], [0.0, 7.227, 1.916], [-5.11, 0.0, 1.916], [-5.11, 3.613, 1.916], [-2.555, 2.71, 3.194], [-2.555, -0.903, 3.194], [0.0, 2.71, 3.194], [0.0, 6.323, 3.194], [-5.11, -0.903, 3.194], [-5.11, 2.71, 3.194], [-1.278, 5.42, 3.194], [-1.278, 1.807, 3.194], [-6.387, 1.807, 3.194], [-6.387, -1.807, 3.194], [-3.832, 1.807, 3.194], [-3.832, 5.42, 3.194], [-2.552, -0.002, 4.461], [-3.832, 0.897, 4.468], [-1.274, 4.509, 4.465], [-7.664, -3.615, 4.454], [-7.661, -0.008, 4.458], [-2.548, 3.608, 4.46], [-6.385, -2.716, 4.469], [-5.109, 3.61, 4.46], [-5.11, -0.002, 4.463], [-3.829, 4.508, 4.467], [-1.278, 0.899, 4.468], [-6.387, 0.896, 4.473], [-3.838, -1.804, 5.712], [-3.831, 1.806, 5.726], [-1.271, 5.414, 5.72], [0.008, 2.703, 5.735], [-6.384, -1.807, 5.724], [-2.554, 2.704, 5.74], [-2.557, -0.916, 5.741], [-7.66, 2.701, 5.739], [-5.109, 2.703, 5.745], [-1.275, 1.808, 5.727], [-5.111, -0.905, 5.743], [-6.379, 1.803, 5.731], [-0.01, 0.007, 6.984], [-6.396, -2.752, 7.017], [-5.116, 3.606, 7.011], [-1.262, 4.476, 7.025], [0.011, 3.592, 7.02], [-2.543, 3.606, 7.02], [-3.834, 4.471, 7.025], [-1.286, 0.883, 7.038], [-2.551, 0.007, 7.024], [-3.832, 0.889, 7.04], [-5.107, 0.002, 7.032], [-6.383, 0.878, 7.055], [-3.836, -1.7, 8.079], [-1.295, 5.493, 8.134], [-3.812, 1.931, 8.174], [-6.379, -1.77, 8.208], [-7.653, -0.961, 8.218], [-1.285, 1.892, 8.229], [-6.38, 1.882, 8.212], [-2.566, -1.007, 8.232], [-5.099, -0.989, 8.25], [-0.015, 6.306, 8.263], [-2.559, 2.714, 8.27], [-5.126, 2.689, 8.315], [-0.105, 7.002, 9.675], [-5.768, 4.014, 9.916], [-0.362, 3.239, 10.005], [-4.41, 1.538, 10.03], [-2.005, 5.897, 10.078], [-5.456, -0.712, 10.167], [-1.653, 1.035, 10.171], [-2.796, 3.342, 10.338], [-6.757, 1.615, 10.475], [-7.338, -2.204, 10.57], [-3.562, -0.099, 10.802], [-3.16, 1.708, 11.604], [-6.949, -0.095, 11.634], [-3.765, 5.24, 11.718], [-7.63, 3.405, 11.784], [-1.114, 4.694, 11.965], [-4.957, 2.919, 12.012], [-1.11, 2.3, 12.112], [-5.024, 0.493, 12.171], [-6.137, -1.953, 12.302], [-2.308, -0.145, 12.406], [-2.877, 3.484, 12.424], [-6.719, 1.721, 12.594], [-2.591, 5.245, 13.427], [-6.397, 3.506, 13.475], [-3.151, 1.74, 13.656], [-6.983, -0.1, 13.675], [-4.355, 4.139, 13.944], [-0.57, 5.924, 13.959], [-0.457, 1.082, 13.987], [-4.272, -0.719, 14.005], [-1.671, 3.549, 14.27], [-5.493, 1.741, 14.304], [-2.25, -0.004, 14.494], [-6.074, -1.876, 14.424], [-1.93, 1.772, 15.408], [-5.754, -0.067, 15.388], [-2.516, 5.404, 15.55], [-6.361, 3.6, 15.559], [-3.711, 0.61, 15.885], [-7.548, -1.212, 15.865], [-7.487, 1.169, 15.886], [-3.664, 2.994, 15.882], [-1.043, -0.015, 16.228], [-4.863, -1.83, 16.2], [-1.616, 3.624, 16.351], [-5.456, 1.851, 16.38], [-1.306, 5.394, 17.278], [-5.146, 3.63, 17.292], [-1.876, 1.863, 17.491], [-5.706, 0.044, 17.457], [-3.073, 4.277, 17.787], [-6.95, 2.494, 17.77], [-6.882, -2.357, 17.81], [-3.023, -0.57, 17.824], [-0.389, 3.657, 18.104], [-4.212, 1.886, 18.088], [-0.973, 0.143, 18.335], [-4.803, -1.718, 18.279]]}, "structure_relaxed_in_r2scan": {"lattice_angstrom": [[0.0, 7.227, 0.0], [-7.665, -3.613, 0.0], [-3.648, -4.962, 32.979]], "species": ["B", "B", "Ni", "Ni", "Ni", "Ni", "Ni", "Ni", "Ni", "Ni", "B", "B", "B", "B", "Ni", "Ni", "Ni", "Ni", "Ni", "Ni", "Ni", "Ni", "B", "N", "N", "B", "N", "N", "B", "N", "N", "B", "B", "B", "B", "N", "N", "B", "N", "B", "B", "B", "N", "N", "N", "B", "B", "N", "N", "N", "N", "N", "B", "B", "B", "N", "B", "B", "B", "B", "B", "B", "B", "B", "N", "N", "B", "N", "N", "N", "N", "N", "N", "B", "N", "N", "B", "B", "N", "N", "B", "B", "B", "N", "N", "N", "N", "N", "N", "B", "B", "B", "B", "B", "B", "N", "N", "N", "N", "N", "N", "B", "B", "B", "B", "B", "B", "N", "N", "N", "N", "N", "N", "B", "B", "B", "B", "B", "B", "N", "N", "N", "N", "N", "N", "B", "B", "B", "B", "B", "B", "N", "N", "N", "N", "N", "N", "B", "B", "B", "B", "B", "B", "N", "N", "N", "N", "N", "N", "B", "B", "B", "B", "B", "B", "B", "N", "N", "B", "B", "B", "N", "B", "B", "N", "N", "N", "B", "B", "B", "N", "B", "N", "N", "N", "N", "B", "N", "B", "B", "N", "B", "N", "B", "B", "N", "N", "B", "N", "B", "N", "B", "B", "B", "B", "N", "B", "B", "N", "N", "N", "N", "N", "B", "Ni", "Ni", "Ni", "Ni", "Ni", "Ni", "Ni", "Ni", "B", "B", "B", "B", "Ni", "Ni", "Ni", "Ni", "Ni", "Ni", "Ni", "Ni", "B", "B", "B", "B", "Ni", "Ni", "Ni", "Ni", "Ni", "Ni", "Ni", "Ni", "B", "B", "B", "B", "Ni", "Ni", "Ni", "Ni", "Ni", "Ni", "Ni", "Ni", "B", "B", "B", "B", "Ni", "Ni", "Ni", "Ni", "Ni", "Ni", "Ni", "Ni", "B", "B"], "cartesian_positions_angstrom": [[-0.895, 5.038, -13.811], [-4.768, 3.262, -13.703], [-5.34, -0.347, -13.659], [-1.602, 1.465, -13.644], [-2.55, -0.937, -13.403], [-6.542, 2.121, -13.29], [-2.685, 3.877, -13.304], [-6.537, -2.705, -13.242], [-3.916, 1.48, -12.931], [-0.032, 3.213, -12.955], [-4.425, 5.022, -12.857], [-0.647, -0.322, -12.87], [-4.026, -0.311, -12.115], [-0.46, 1.498, -11.993], [-0.797, 5.102, -11.675], [-4.772, 3.371, -11.625], [-5.987, 0.909, -11.368], [-1.985, 2.773, -11.369], [-5.616, -1.433, -11.358], [-2.062, 0.291, -11.337], [-3.158, 5.25, -11.29], [-7.22, 3.59, -11.168], [-7.629, -0.172, -10.884], [-5.075, 2.668, -9.598], [-2.547, -0.914, -9.579], [-6.374, 1.851, -9.545], [-0.011, 2.701, -9.519], [-2.55, 2.655, -9.51], [-1.253, 5.504, -9.56], [-7.633, 2.696, -9.511], [-5.151, -0.962, -9.499], [-1.301, 1.864, -9.477], [-3.859, -1.71, -9.461], [-6.403, -1.761, -9.453], [-3.829, 1.959, -9.37], [-3.839, 0.887, -8.323], [-1.279, 4.519, -8.324], [-2.556, 0.004, -8.328], [-1.275, 0.879, -8.312], [-5.106, 3.618, -8.33], [-5.138, 0.017, -8.322], [-2.546, 3.645, -8.319], [-6.393, 0.896, -8.3], [-3.832, 4.51, -8.308], [-6.392, -2.739, -8.295], [-7.661, 3.605, -8.299], [-0.007, 3.636, -8.285], [-2.56, -0.903, -7.031], [-5.109, 2.707, -7.029], [-5.114, -0.905, -7.022], [-2.554, 2.709, -7.023], [-0.004, 2.707, -7.017], [-1.282, 5.423, -7.026], [-6.392, 1.808, -7.019], [-3.836, -1.804, -7.014], [-0.005, 6.318, -7.011], [-1.279, 1.804, -7.017], [-3.834, 1.813, -7.004], [-6.387, -1.81, -7.009], [-2.556, -0.004, -5.751], [-5.11, 3.611, -5.748], [-5.114, -0.004, -5.748], [-0.005, 3.609, -5.742], [-7.667, -3.621, -5.743], [-6.391, 0.898, -5.743], [-1.282, 4.513, -5.747], [-2.556, 3.609, -5.746], [-3.833, 0.898, -5.747], [-3.833, 4.514, -5.744], [-1.28, 0.898, -5.746], [-6.388, -2.716, -5.74], [-7.666, -0.906, -4.465], [-2.556, -0.903, -4.471], [-6.388, 1.806, -4.469], [-2.556, 2.708, -4.467], [-5.111, -0.903, -4.468], [-3.834, -1.806, -4.469], [-1.281, 5.42, -4.471], [-5.11, 2.709, -4.469], [-0.002, 6.32, -4.465], [-1.279, 1.805, -4.47], [-3.834, 1.806, -4.469], [-6.387, -1.807, -4.467], [-1.278, 4.517, -3.194], [-1.278, 0.903, -3.194], [-6.387, 0.903, -3.194], [-6.387, -2.71, -3.194], [-3.832, 0.903, -3.194], [-3.832, 4.517, -3.194], [0.0, 0.0, -3.194], [0.0, 3.613, -3.194], [-5.11, 3.613, -3.194], [-5.11, 0.0, -3.194], [-2.555, 3.613, -3.194], [-2.555, 0.0, -3.194], [0.0, 6.323, -1.916], [0.0, 2.71, -1.916], [-5.11, 2.71, -1.916], [-5.11, -0.903, -1.916], [-2.555, 2.71, -1.916], [-2.555, -0.903, -1.916], [-6.387, -1.807, -1.916], [-6.387, 1.807, -1.916], [-3.832, -1.807, -1.916], [-3.832, 1.807, -1.916], [-1.278, 5.42, -1.916], [-1.278, 1.807, -1.916], [-6.387, -2.71, -0.639], [-6.387, 0.903, -0.639], [-3.832, 4.517, -0.639], [-3.832, 0.903, -0.639], [-1.278, 4.517, -0.639], [-1.278, 0.903, -0.639], [-5.11, 0.0, -0.639], [-5.11, 3.613, -0.639], [-2.555, 0.0, -0.639], [-2.555, 3.613, -0.639], [0.0, 0.0, -0.639], [0.0, 3.613, -0.639], [-5.11, -0.903, 0.639], [-5.11, 2.71, 0.639], [-2.555, -0.903, 0.639], [-2.555, 2.71, 0.639], [-7.665, 2.71, 0.639], [-7.665, -0.903, 0.639], [-3.832, 1.807, 0.639], [-3.832, 5.42, 0.639], [-1.278, 1.807, 0.639], [-1.278, 5.42, 0.639], [-6.387, -1.807, 0.639], [-6.387, 1.807, 0.639], [-3.832, 0.903, 1.916], [-3.832, 4.517, 1.916], [-1.278, 0.903, 1.916], [-1.278, 4.517, 1.916], [-6.387, -2.71, 1.916], [-6.387, 0.903, 1.916], [-2.555, 3.613, 1.916], [-2.555, 0.0, 1.916], [0.0, 3.613, 1.916], [0.0, 7.227, 1.916], [-5.11, 0.0, 1.916], [-5.11, 3.613, 1.916], [-2.555, 2.71, 3.194], [-2.555, -0.903, 3.194], [0.0, 2.71, 3.194], [0.0, 6.323, 3.194], [-5.11, -0.903, 3.194], [-5.11, 2.71, 3.194], [-1.278, 5.42, 3.194], [-1.278, 1.807, 3.194], [-6.387, 1.807, 3.194], [-6.387, -1.807, 3.194], [-3.832, 1.807, 3.194], [-3.832, 5.42, 3.194], [-2.553, 0.001, 4.471], [-3.83, 0.903, 4.472], [-1.275, 4.516, 4.471], [-7.664, -3.615, 4.468], [-7.662, -0.003, 4.471], [-2.552, 3.613, 4.47], [-6.387, -2.712, 4.468], [-5.112, 3.612, 4.47], [-5.11, 0.003, 4.473], [-3.834, 4.515, 4.469], [-1.276, 0.903, 4.471], [-6.387, 0.905, 4.476], [-3.835, -1.795, 5.726], [-3.827, 1.813, 5.743], [-1.279, 5.423, 5.739], [0.007, 2.711, 5.739], [-6.384, -1.8, 5.738], [-2.552, 2.716, 5.745], [-2.558, -0.899, 5.748], [-7.666, 2.708, 5.745], [-5.107, 2.71, 5.75], [-1.277, 1.815, 5.745], [-5.108, -0.893, 5.749], [-6.383, 1.812, 5.752], [-0.003, 0.02, 7.007], [-6.388, -2.734, 7.01], [-5.118, 3.617, 7.038], [-1.263, 4.492, 7.025], [0.01, 3.605, 7.044], [-2.545, 3.622, 7.047], [-3.837, 4.494, 7.026], [-1.281, 0.893, 7.029], [-2.548, 0.024, 7.054], [-3.83, 0.905, 7.044], [-5.111, 0.023, 7.063], [-6.388, 0.898, 7.057], [-3.832, -1.688, 8.093], [-1.293, 5.473, 8.176], [-3.811, 1.932, 8.203], [-6.378, -1.776, 8.232], [-7.658, -0.955, 8.225], [-1.286, 1.875, 8.257], [-6.38, 1.879, 8.254], [-2.557, -0.993, 8.236], [-5.1, -0.974, 8.251], [-0.018, 6.318, 8.264], [-2.558, 2.722, 8.278], [-5.137, 2.706, 8.312], [-0.116, 7.015, 9.661], [-5.824, 4.0, 9.953], [-0.452, 3.27, 9.985], [-4.465, 1.5, 10.012], [-2.005, 5.843, 10.1], [-5.509, -0.748, 10.152], [-1.704, 0.982, 10.135], [-2.874, 3.306, 10.353], [-6.821, 1.586, 10.45], [-7.414, -2.193, 10.576], [-3.602, -0.125, 10.805], [-3.206, 1.646, 11.589], [-7.002, -0.153, 11.613], [-3.8, 5.224, 11.71], [-7.664, 3.382, 11.77], [-1.14, 4.652, 11.984], [-4.994, 2.891, 12.001], [-1.143, 2.258, 12.081], [-5.086, 0.465, 12.148], [-6.177, -1.977, 12.297], [-2.344, -0.16, 12.394], [-2.927, 3.458, 12.426], [-6.761, 1.698, 12.569], [-2.628, 5.249, 13.423], [-6.436, 3.499, 13.464], [-3.201, 1.718, 13.639], [-7.037, -0.117, 13.651], [-4.385, 4.116, 13.93], [-0.593, 5.914, 13.95], [-0.51, 1.065, 13.973], [-4.338, -0.746, 13.982], [-1.726, 3.524, 14.25], [-5.555, 1.725, 14.28], [-2.299, -0.041, 14.465], [-6.126, -1.892, 14.406], [-1.984, 1.752, 15.382], [-5.818, -0.077, 15.367], [-2.573, 5.392, 15.524], [-6.413, 3.588, 15.542], [-3.778, 0.598, 15.847], [-7.608, -1.221, 15.839], [-7.564, 1.147, 15.877], [-3.711, 2.976, 15.861], [-1.11, -0.021, 16.198], [-4.93, -1.834, 16.182], [-1.683, 3.615, 16.332], [-5.513, 1.836, 16.354], [-1.376, 5.409, 17.257], [-5.208, 3.63, 17.267], [-1.933, 1.855, 17.459], [-5.774, 0.049, 17.436], [-3.145, 4.28, 17.748], [-7.011, 2.493, 17.734], [-6.962, -2.357, 17.794], [-3.108, -0.566, 17.8], [-0.471, 3.648, 18.088], [-4.277, 1.888, 18.054], [-1.048, 0.124, 18.303], [-4.88, -1.727, 18.252]]}}, {"contact_face": "(110)", "contact_strains_percent": [0.8, -6.4], "area_angstrom2": 55.4, "formula": "B122N90Ni69", "electron_barrier_eV": 2.67, "hole_barrier_eV": 3.12, "interface_energy_J_per_m2": 3.93, "rough_electron_barriers_at_the_semiconductors_upper_and_lower_faces_from_the_field_in_its_middle_eV": [2.59, 2.74], "k_mesh": [4, 4, 1], "largest_force_eV_per_angstrom": 0.277, "relaxation_settled": true, "thickest_mixed_layer_angstrom": 0.0, "contact_atoms": 101, "contact_atoms_over_3.6_angstrom_from_the_semiconductors": 74, "structure_from_the_learned_potential": {"lattice_angstrom": [[0.0, 7.227, 0.0], [-7.665, 0.0, 0.0], [0.593, 3.55, 35.504]], "species": ["Ni", "Ni", "Ni", "Ni", "B", "B", "B", "B", "B", "B", "B", "B", "Ni", "Ni", "Ni", "Ni", "Ni", "Ni", "Ni", "Ni", "Ni", "Ni", "Ni", "N", "N", "N", "B", "N", "N", "N", "B", "B", "B", "B", "B", "B", "N", "N", "N", "B", "N", "N", "B", "N", "B", "B", "B", "N", "N", "N", "N", "B", "B", "B", "B", "N", "N", "B", "B", "B", "B", "B", "N", "N", "N", "N", "B", "N", "B", "N", "B", "N", "N", "N", "N", "N", "N", "B", "B", "B", "B", "B", "B", "N", "N", "N", "N", "N", "N", "B", "B", "B", "B", "B", "B", "N", "N", "N", "N", "N", "N", "B", "B", "B", "B", "B", "B", "N", "N", "N", "N", "N", "N", "B", "B", "B", "B", "B", "B", "N", "N", "N", "N", "N", "N", "B", "B", "B", "B", "B", "B", "N", "N", "N", "N", "N", "N", "B", "B", "B", "B", "B", "B", "B", "N", "N", "B", "B", "B", "B", "B", "N", "N", "N", "N", "N", "N", "B", "N", "N", "B", "B", "N", "N", "B", "B", "B", "B", "B", "B", "B", "B", "B", "N", "N", "N", "N", "N", "N", "B", "B", "B", "N", "B", "B", "N", "B", "N", "N", "N", "N", "B", "B", "B", "B", "B", "B", "N", "N", "N", "N", "N", "N", "Ni", "Ni", "Ni", "Ni", "Ni", "Ni", "Ni", "Ni", "Ni", "Ni", "B", "B", "B", "B", "B", "B", "B", "B", "Ni", "Ni", "Ni", "Ni", "Ni", "Ni", "Ni", "Ni", "Ni", "Ni", "Ni", "Ni", "Ni", "Ni", "Ni", "Ni", "B", "B", "B", "B", "B", "B", "B", "B", "Ni", "Ni", "Ni", "Ni", "Ni", "Ni", "Ni", "Ni", "Ni", "Ni", "Ni", "Ni", "Ni", "Ni", "Ni", "Ni", "B", "B", "B", "B", "B", "B", "B", "B", "Ni", "Ni", "Ni", "Ni", "Ni", "Ni", "Ni", "Ni", "Ni", "Ni", "Ni", "Ni"], "cartesian_positions_angstrom": [[-0.811, 4.542, -12.408], [-6.561, 1.026, -12.392], [-4.652, 4.587, -12.332], [-2.73, 0.931, -12.324], [-5.583, 6.385, -11.757], [-6.611, 4.537, -11.76], [-1.807, 6.324, -11.737], [-3.699, 2.77, -11.728], [-0.765, 1.052, -11.745], [-7.527, 2.803, -11.731], [-4.664, 0.945, -11.712], [-2.71, 4.58, -11.697], [-7.526, 6.408, -11.242], [-1.757, 2.757, -11.089], [-5.65, 2.816, -11.048], [-3.689, 6.356, -11.0], [-1.502, 5.053, -10.12], [-5.766, 0.343, -10.108], [-5.814, 5.122, -10.073], [-3.685, 1.52, -10.057], [-1.636, 0.301, -10.053], [-3.674, 3.96, -10.001], [-7.533, 2.041, -9.799], [-6.366, 4.445, -8.295], [-1.277, 4.453, -8.278], [-6.421, 0.848, -8.276], [-7.658, 3.66, -8.253], [-3.822, 0.865, -8.234], [-1.266, 0.853, -8.237], [-3.833, 4.455, -8.188], [-5.108, 0.1, -8.184], [-2.558, 3.71, -8.153], [-2.552, 0.104, -8.152], [-5.098, 3.718, -8.121], [-0.014, 0.108, -8.094], [-6.391, 5.391, -7.046], [-5.118, 2.666, -7.038], [-7.67, 6.269, -7.046], [-2.56, 2.671, -7.037], [-1.287, 5.394, -7.039], [-5.126, 6.297, -7.045], [-2.557, 6.297, -7.046], [-6.393, 1.8, -7.018], [-0.007, 2.682, -7.022], [-3.835, 1.801, -7.004], [-3.836, 5.432, -7.021], [-1.287, 1.814, -7.012], [-6.394, 0.889, -5.742], [-6.394, 4.508, -5.75], [-1.287, 4.507, -5.746], [-3.834, 0.893, -5.733], [-5.113, -0.006, -5.727], [-7.67, 3.611, -5.724], [-5.12, 3.607, -5.72], [-2.561, 3.602, -5.724], [-3.842, 4.513, -5.734], [-1.28, 0.893, -5.743], [-2.556, -0.009, -5.722], [-7.668, -0.003, -5.717], [-6.379, 5.415, -4.465], [-1.272, 5.416, -4.458], [-6.398, 1.803, -4.459], [-7.658, 6.317, -4.475], [-5.102, 6.317, -4.467], [-5.116, 2.7, -4.468], [-2.565, 2.701, -4.466], [-3.824, 5.416, -4.45], [-7.677, 2.703, -4.467], [-3.839, 1.798, -4.452], [-2.55, 6.318, -4.467], [-1.286, 1.799, -4.456], [-1.278, 4.517, -3.194], [-1.278, 0.903, -3.194], [-6.387, 4.517, -3.194], [-6.387, 0.903, -3.194], [-3.832, 4.517, -3.194], [-3.832, 0.903, -3.194], [0.0, 0.0, -3.194], [0.0, 3.613, -3.194], [-5.11, 0.0, -3.194], [-5.11, 3.613, -3.194], [-2.555, 0.0, -3.194], [-2.555, 3.613, -3.194], [0.0, 6.323, -1.916], [0.0, 2.71, -1.916], [-5.11, 6.323, -1.916], [-5.11, 2.71, -1.916], [-2.555, 6.323, -1.916], [-2.555, 2.71, -1.916], [-6.387, 1.807, -1.916], [-6.387, 5.42, -1.916], [-3.832, 1.807, -1.916], [-3.832, 5.42, -1.916], [-1.278, 1.807, -1.916], [-1.278, 5.42, -1.916], [-6.387, 0.903, -0.639], [-6.387, 4.517, -0.639], [-3.832, 0.903, -0.639], [-3.832, 4.517, -0.639], [-1.278, 0.903, -0.639], [-1.278, 4.517, -0.639], [-5.11, 3.613, -0.639], [-5.11, 7.227, -0.639], [-2.555, 3.613, -0.639], [-2.555, 7.227, -0.639], [0.0, 3.613, -0.639], [0.0, 7.227, -0.639], [-5.11, 2.71, 0.639], [-5.11, 6.323, 0.639], [-2.555, 2.71, 0.639], [-2.555, 6.323, 0.639], [-7.665, 2.71, 0.639], [-7.665, 6.323, 0.639], [-3.832, 5.42, 0.639], [-3.832, 1.807, 0.639], [-1.278, 5.42, 0.639], [-1.278, 1.807, 0.639], [-6.387, 5.42, 0.639], [-6.387, 1.807, 0.639], [-3.832, 4.517, 1.916], [-3.832, 0.903, 1.916], [-1.278, 4.517, 1.916], [-1.278, 0.903, 1.916], [-6.387, 4.517, 1.916], [-6.387, 0.903, 1.916], [-2.555, 0.0, 1.916], [-2.555, 3.613, 1.916], [0.0, 0.0, 1.916], [0.0, 3.613, 1.916], [-5.11, 0.0, 1.916], [-5.11, 3.613, 1.916], [-2.555, 6.323, 3.194], [-2.555, 2.71, 3.194], [0.0, 6.323, 3.194], [0.0, 2.71, 3.194], [-5.11, 6.323, 3.194], [-5.11, 2.71, 3.194], [-1.278, 1.807, 3.194], [-1.278, 5.42, 3.194], [-6.387, 1.807, 3.194], [-6.387, 5.42, 3.194], [-3.832, 1.807, 3.194], [-3.832, 5.42, 3.194], [-5.104, 3.611, 4.456], [-3.828, 4.518, 4.475], [-1.276, 0.899, 4.463], [0.009, 3.608, 4.457], [-2.552, -0.002, 4.455], [-5.103, 0.003, 4.457], [-2.547, 3.613, 4.459], [0.007, 0.002, 4.454], [-3.826, 0.902, 4.465], [-6.382, 4.516, 4.467], [-6.381, 0.905, 4.469], [-1.268, 4.518, 4.468], [-5.104, 2.699, 5.745], [-2.554, 6.322, 5.745], [-1.273, 1.799, 5.729], [-5.111, 6.322, 5.746], [-2.554, 2.698, 5.744], [-3.83, 5.426, 5.735], [-6.385, 5.42, 5.727], [0.004, 2.702, 5.745], [0.006, 6.32, 5.741], [-6.385, 1.803, 5.733], [-1.274, 5.418, 5.736], [-3.827, 1.799, 5.727], [-5.106, 3.618, 6.98], [-7.662, -0.004, 6.993], [-2.554, 3.603, 6.992], [-5.112, 0.001, 6.997], [-2.557, 0.003, 6.998], [-7.669, 3.609, 6.995], [-1.283, 4.504, 7.012], [-1.275, 0.891, 7.011], [-6.387, 0.9, 7.02], [-6.388, 4.51, 7.012], [-3.84, 0.9, 7.017], [-3.829, 4.508, 7.015], [-1.283, 5.433, 8.287], [-1.272, 1.799, 8.289], [-6.392, 5.414, 8.301], [0.0, 6.289, 8.306], [-3.831, 5.426, 8.297], [-6.394, 1.822, 8.308], [-2.56, 6.303, 8.311], [-3.83, 1.807, 8.316], [-7.667, 2.688, 8.313], [-2.556, 2.671, 8.311], [-5.108, 2.697, 8.322], [-5.115, 6.295, 8.326], [-5.112, 3.773, 9.355], [0.008, 0.111, 9.404], [-2.544, 3.719, 9.399], [-5.114, 0.127, 9.416], [-0.013, 3.713, 9.44], [-2.565, 0.103, 9.443], [-1.284, 4.471, 9.471], [-6.382, 0.854, 9.515], [-1.273, 0.85, 9.517], [-3.846, 0.852, 9.537], [-6.383, 4.454, 9.568], [-3.831, 4.446, 9.57], [-1.152, 3.898, 11.271], [-6.682, 0.334, 11.334], [-1.165, 1.464, 11.354], [-3.344, 0.361, 11.362], [-3.307, 5.076, 11.379], [-6.663, 5.048, 11.409], [-1.172, 6.322, 12.273], [-3.151, 2.723, 12.334], [-6.853, 2.682, 12.344], [-5.009, 6.338, 12.56], [-0.188, 4.53, 12.966], [-2.174, 0.881, 12.975], [-4.129, 4.408, 13.02], [-1.174, 2.721, 12.994], [-6.958, 6.299, 13.018], [-3.061, 6.365, 13.022], [-5.904, 0.998, 13.066], [-5.008, 2.706, 13.137], [-2.148, 4.532, 13.587], [-0.22, 0.894, 13.602], [-5.972, 4.466, 13.693], [-4.046, 0.962, 13.7], [-2.129, 6.956, 14.808], [-0.23, 3.35, 14.791], [-5.968, 6.965, 14.834], [-4.033, 3.335, 14.876], [-4.054, 5.684, 14.825], [-2.132, 2.079, 14.798], [-0.231, 5.696, 14.799], [-5.994, 2.092, 14.884], [-2.133, 4.521, 15.981], [-0.227, 0.902, 15.988], [-5.975, 4.519, 16.026], [-4.048, 0.906, 16.032], [-3.097, 6.32, 16.569], [-1.18, 2.712, 16.561], [-6.934, 6.322, 16.57], [-5.011, 2.714, 16.609], [-4.047, 4.531, 16.649], [-2.133, 0.908, 16.638], [-0.23, 4.516, 16.633], [-5.979, 0.894, 16.651], [-5.013, 6.324, 17.22], [-3.087, 2.72, 17.221], [-1.182, 6.324, 17.21], [-6.937, 2.708, 17.218], [-3.089, 5.151, 18.4], [-1.177, 1.54, 18.394], [-6.926, 5.152, 18.393], [-5.005, 1.537, 18.404], [-5.018, 3.886, 18.405], [-3.1, 0.269, 18.4], [-1.187, 3.886, 18.394], [-6.937, 0.272, 18.394], [-3.094, 2.711, 19.584], [-1.185, 6.317, 19.576], [-6.93, 2.713, 19.576], [-5.008, 6.327, 19.578], [-4.05, 4.52, 20.158], [-2.144, 0.899, 20.153], [-0.229, 4.513, 20.15], [-5.968, 0.904, 20.149], [-5.011, 2.711, 20.216], [-3.098, 6.323, 20.226], [-1.183, 2.713, 20.221], [-6.931, 6.32, 20.201], [-5.969, 4.52, 20.774], [-4.051, 0.903, 20.8], [-2.142, 4.518, 20.805], [-0.226, 0.901, 20.765], [-4.047, 3.339, 21.979], [-2.14, 6.954, 21.982], [-0.223, 3.351, 21.964], [-5.96, 6.953, 21.947], [-5.978, 2.079, 21.951], [-4.057, 5.69, 21.994], [-2.148, 2.076, 21.982], [-0.236, 5.699, 21.956]]}, "structure_relaxed_in_r2scan": {"lattice_angstrom": [[0.0, 7.227, 0.0], [-7.665, 0.0, 0.0], [0.587, 3.507, 35.524]], "species": ["Ni", "Ni", "Ni", "Ni", "B", "B", "B", "B", "B", "B", "B", "B", "Ni", "Ni", "Ni", "Ni", "Ni", "Ni", "Ni", "Ni", "Ni", "Ni", "Ni", "N", "N", "N", "B", "N", "N", "N", "B", "B", "B", "B", "B", "B", "N", "N", "N", "B", "N", "N", "B", "N", "B", "B", "B", "N", "N", "N", "N", "B", "B", "B", "B", "N", "N", "B", "B", "B", "B", "B", "N", "N", "N", "N", "B", "N", "B", "N", "B", "N", "N", "N", "N", "N", "N", "B", "B", "B", "B", "B", "B", "N", "N", "N", "N", "N", "N", "B", "B", "B", "B", "B", "B", "N", "N", "N", "N", "N", "N", "B", "B", "B", "B", "B", "B", "N", "N", "N", "N", "N", "N", "B", "B", "B", "B", "B", "B", "N", "N", "N", "N", "N", "N", "B", "B", "B", "B", "B", "B", "N", "N", "N", "N", "N", "N", "B", "B", "B", "B", "B", "B", "B", "N", "N", "B", "B", "B", "B", "B", "N", "N", "N", "N", "N", "N", "B", "N", "N", "B", "B", "N", "N", "B", "B", "B", "B", "B", "B", "B", "B", "B", "N", "N", "N", "N", "N", "N", "B", "B", "B", "N", "B", "B", "N", "B", "N", "N", "N", "N", "B", "B", "B", "B", "B", "B", "N", "N", "N", "N", "N", "N", "Ni", "Ni", "Ni", "Ni", "Ni", "Ni", "Ni", "Ni", "Ni", "Ni", "B", "B", "B", "B", "B", "B", "B", "B", "Ni", "Ni", "Ni", "Ni", "Ni", "Ni", "Ni", "Ni", "Ni", "Ni", "Ni", "Ni", "Ni", "Ni", "Ni", "Ni", "B", "B", "B", "B", "B", "B", "B", "B", "Ni", "Ni", "Ni", "Ni", "Ni", "Ni", "Ni", "Ni", "Ni", "Ni", "Ni", "Ni", "Ni", "Ni", "Ni", "Ni", "B", "B", "B", "B", "B", "B", "B", "B", "Ni", "Ni", "Ni", "Ni", "Ni", "Ni", "Ni", "Ni", "Ni", "Ni", "Ni", "Ni"], "cartesian_positions_angstrom": [[-0.798, 4.591, -12.406], [-6.566, 1.068, -12.39], [-4.649, 4.637, -12.345], [-2.725, 0.981, -12.329], [-5.588, 6.425, -11.769], [-6.588, 4.603, -11.799], [-1.81, 6.365, -11.752], [-3.697, 2.811, -11.745], [-0.776, 1.092, -11.779], [-7.526, 2.857, -11.762], [-4.659, 1.002, -11.728], [-2.711, 4.633, -11.724], [-7.531, 6.445, -11.24], [-1.757, 2.812, -11.104], [-5.652, 2.86, -11.069], [-3.699, 6.406, -11.01], [-1.567, 5.133, -10.112], [-5.758, 0.394, -10.119], [-5.811, 5.166, -10.087], [-3.702, 1.588, -10.058], [-1.637, 0.368, -10.076], [-3.68, 3.992, -10.033], [-7.527, 2.078, -9.84], [-6.366, 4.48, -8.292], [-1.265, 4.475, -8.282], [-6.415, 0.887, -8.269], [-7.652, 3.657, -8.291], [-3.818, 0.879, -8.241], [-1.25, 0.871, -8.229], [-3.827, 4.48, -8.196], [-5.101, 0.1, -8.207], [-2.552, 3.723, -8.184], [-2.546, 0.11, -8.167], [-5.094, 3.736, -8.146], [0.0, 0.121, -8.106], [-6.382, 5.42, -7.06], [-5.101, 2.688, -7.046], [-7.662, 6.294, -7.052], [-2.545, 2.696, -7.043], [-1.27, 5.406, -7.054], [-5.113, 6.317, -7.045], [-2.544, 6.305, -7.043], [-6.386, 1.833, -7.031], [0.01, 2.71, -7.024], [-3.819, 1.813, -7.034], [-3.828, 5.453, -7.038], [-1.265, 1.841, -7.028], [-6.392, 0.902, -5.747], [-6.373, 4.517, -5.753], [-1.267, 4.514, -5.743], [-3.838, 0.901, -5.741], [-5.117, -0.001, -5.741], [-7.653, 3.618, -5.745], [-5.099, 3.62, -5.738], [-2.544, 3.618, -5.742], [-3.823, 4.52, -5.741], [-1.28, 0.906, -5.741], [-2.556, 0.002, -5.74], [-7.67, 0.002, -5.734], [-6.389, 5.413, -4.475], [-1.281, 5.418, -4.473], [-6.382, 1.805, -4.47], [-7.665, 6.319, -4.473], [-5.116, 6.318, -4.469], [-5.105, 2.707, -4.473], [-2.549, 2.708, -4.471], [-3.835, 5.418, -4.47], [-7.657, 2.708, -4.468], [-3.826, 1.804, -4.47], [-2.558, 6.322, -4.471], [-1.27, 1.808, -4.467], [-1.278, 4.517, -3.194], [-1.278, 0.903, -3.194], [-6.387, 4.517, -3.194], [-6.387, 0.903, -3.194], [-3.832, 4.517, -3.194], [-3.832, 0.903, -3.194], [0.0, 0.0, -3.194], [0.0, 3.613, -3.194], [-5.11, 0.0, -3.194], [-5.11, 3.613, -3.194], [-2.555, 0.0, -3.194], [-2.555, 3.613, -3.194], [0.0, 6.323, -1.916], [0.0, 2.71, -1.916], [-5.11, 6.323, -1.916], [-5.11, 2.71, -1.916], [-2.555, 6.323, -1.916], [-2.555, 2.71, -1.916], [-6.387, 1.807, -1.916], [-6.387, 5.42, -1.916], [-3.832, 1.807, -1.916], [-3.832, 5.42, -1.916], [-1.278, 1.807, -1.916], [-1.278, 5.42, -1.916], [-6.387, 0.903, -0.639], [-6.387, 4.517, -0.639], [-3.832, 0.903, -0.639], [-3.832, 4.517, -0.639], [-1.278, 0.903, -0.639], [-1.278, 4.517, -0.639], [-5.11, 3.613, -0.639], [-5.11, 7.227, -0.639], [-2.555, 3.613, -0.639], [-2.555, 7.227, -0.639], [0.0, 3.613, -0.639], [0.0, 7.227, -0.639], [-5.11, 2.71, 0.639], [-5.11, 6.323, 0.639], [-2.555, 2.71, 0.639], [-2.555, 6.323, 0.639], [-7.665, 2.71, 0.639], [-7.665, 6.323, 0.639], [-3.832, 5.42, 0.639], [-3.832, 1.807, 0.639], [-1.278, 5.42, 0.639], [-1.278, 1.807, 0.639], [-6.387, 5.42, 0.639], [-6.387, 1.807, 0.639], [-3.832, 4.517, 1.916], [-3.832, 0.903, 1.916], [-1.278, 4.517, 1.916], [-1.278, 0.903, 1.916], [-6.387, 4.517, 1.916], [-6.387, 0.903, 1.916], [-2.555, 0.0, 1.916], [-2.555, 3.613, 1.916], [0.0, 0.0, 1.916], [0.0, 3.613, 1.916], [-5.11, 0.0, 1.916], [-5.11, 3.613, 1.916], [-2.555, 6.323, 3.194], [-2.555, 2.71, 3.194], [0.0, 6.323, 3.194], [0.0, 2.71, 3.194], [-5.11, 6.323, 3.194], [-5.11, 2.71, 3.194], [-1.278, 1.807, 3.194], [-1.278, 5.42, 3.194], [-6.387, 1.807, 3.194], [-6.387, 5.42, 3.194], [-3.832, 1.807, 3.194], [-3.832, 5.42, 3.194], [-5.108, 3.615, 4.466], [-3.829, 4.515, 4.469], [-1.275, 0.902, 4.467], [0.005, 3.614, 4.468], [-2.554, 0.001, 4.468], [-5.103, -0.001, 4.47], [-2.549, 3.615, 4.467], [0.006, 0.002, 4.466], [-3.83, 0.907, 4.473], [-6.384, 4.52, 4.473], [-6.379, 0.902, 4.469], [-1.271, 4.517, 4.468], [-5.112, 2.709, 5.746], [-2.555, 6.323, 5.748], [-1.277, 1.803, 5.744], [-5.11, 6.321, 5.752], [-2.557, 2.707, 5.747], [-3.83, 5.42, 5.744], [-6.392, 5.422, 5.749], [0.0, 2.71, 5.75], [-0.005, 6.322, 5.744], [-6.39, 1.805, 5.746], [-1.28, 5.415, 5.745], [-3.834, 1.804, 5.753], [-5.109, 3.623, 7.0], [-7.664, 0.005, 7.012], [-2.552, 3.617, 7.014], [-5.111, 0.01, 7.016], [-2.558, 0.003, 7.021], [-7.668, 3.616, 7.022], [-1.278, 4.519, 7.02], [-1.278, 0.905, 7.019], [-6.387, 0.909, 7.022], [-6.387, 4.517, 7.022], [-3.835, 0.907, 7.031], [-3.832, 4.52, 7.022], [-1.277, 5.444, 8.316], [-1.277, 1.81, 8.318], [-6.389, 5.429, 8.318], [0.004, 6.303, 8.31], [-3.828, 5.43, 8.322], [-6.394, 1.826, 8.331], [-2.559, 6.3, 8.314], [-3.827, 1.823, 8.34], [-7.664, 2.686, 8.317], [-2.555, 2.687, 8.32], [-5.111, 2.707, 8.319], [-5.108, 6.301, 8.323], [-5.106, 3.786, 9.353], [0.001, 0.101, 9.438], [-2.541, 3.713, 9.442], [-5.112, 0.134, 9.414], [-0.014, 3.705, 9.468], [-2.56, 0.091, 9.464], [-1.283, 4.476, 9.475], [-6.383, 0.858, 9.513], [-1.274, 0.858, 9.509], [-3.842, 0.859, 9.529], [-6.379, 4.468, 9.552], [-3.829, 4.464, 9.564], [-1.16, 3.89, 11.288], [-6.712, 0.348, 11.357], [-1.189, 1.493, 11.343], [-3.334, 0.366, 11.368], [-3.295, 5.091, 11.384], [-6.744, 5.092, 11.395], [-1.193, 6.342, 12.274], [-3.16, 2.741, 12.332], [-6.875, 2.699, 12.341], [-5.022, 6.342, 12.539], [-0.202, 4.552, 12.986], [-2.176, 0.901, 12.985], [-4.118, 4.43, 13.041], [-1.187, 2.724, 13.007], [-6.966, 6.303, 13.027], [-3.077, 6.372, 13.025], [-5.916, 1.019, 13.081], [-5.02, 2.721, 13.136], [-2.153, 4.549, 13.588], [-0.222, 0.906, 13.6], [-5.969, 4.48, 13.68], [-4.06, 0.971, 13.688], [-2.136, 6.97, 14.796], [-0.23, 3.359, 14.79], [-5.977, 6.972, 14.836], [-4.049, 3.351, 14.875], [-4.059, 5.696, 14.833], [-2.145, 2.091, 14.81], [-0.242, 5.707, 14.804], [-5.995, 2.093, 14.883], [-2.137, 4.523, 15.986], [-0.24, 0.912, 15.992], [-5.986, 4.532, 16.024], [-4.054, 0.909, 16.03], [-3.104, 6.324, 16.573], [-1.186, 2.719, 16.563], [-6.938, 6.339, 16.58], [-5.018, 2.723, 16.617], [-4.053, 4.543, 16.644], [-2.14, 0.912, 16.639], [-0.234, 4.528, 16.633], [-5.986, 0.898, 16.645], [-5.02, 6.332, 17.228], [-3.095, 2.724, 17.22], [-1.19, 6.331, 17.206], [-6.945, 2.718, 17.212], [-3.097, 5.158, 18.402], [-1.189, 1.552, 18.398], [-6.935, 5.16, 18.397], [-5.011, 1.541, 18.401], [-5.023, 3.889, 18.402], [-3.101, 0.27, 18.405], [-1.192, 3.89, 18.397], [-6.947, 0.279, 18.398], [-3.104, 2.718, 19.594], [-1.191, 6.324, 19.583], [-6.938, 2.72, 19.575], [-5.018, 6.332, 19.59], [-4.057, 4.526, 20.166], [-2.151, 0.906, 20.163], [-0.235, 4.517, 20.16], [-5.973, 0.919, 20.154], [-5.017, 2.715, 20.215], [-3.101, 6.33, 20.23], [-1.188, 2.724, 20.223], [-6.939, 6.326, 20.198], [-5.974, 4.52, 20.781], [-4.055, 0.907, 20.802], [-2.152, 4.525, 20.808], [-0.236, 0.912, 20.77], [-4.052, 3.352, 22.001], [-2.139, 6.96, 21.99], [-0.231, 3.353, 21.971], [-5.973, 6.964, 21.949], [-5.98, 2.087, 21.945], [-4.067, 5.703, 21.987], [-2.158, 2.083, 21.985], [-0.238, 5.696, 21.957]]}}], "notes_on_the_results": {"notes": ["the search could add or remove atoms at the chemical potentials given, as if from a reservoir, and the interface energy includes what that gained; had the two crystals been their only source, with pure elements left over, the same cells would give 4.18 J/m², or less if those elements reacted in turn"]}, "run_times": ["structure search with the learned potential PET-MAD, 5 runs (170 to 281 atoms): 905 to 2,152 s each on 16 vCPUs (AMD EPYC, Intel Xeon).", "r²SCAN relaxation in our DFT code, 3 runs (238 to 281 atoms): 527 to 1,023 s each on 16 vCPUs (AMD EPYC).", "r²SCAN single point in our DFT code (238 atoms): 3,702 s on 16 vCPUs (AMD EPYC).", "r²SCAN single point in our DFT code, 2 runs (262 to 281 atoms): 210 to 323 s each on 16 vCPUs (AMD EPYC)."]}